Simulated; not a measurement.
{"formula": "La12Ir5Pt2", "space_group": "C2/m", "property": "relaxed structure and formation energy", "method": {"name": "r²SCAN", "program": "our DFT code", "known_error": "On alloys and other crystals with few anions or none in our tests, it missed measured formation enthalpies by 0.05 eV per atom and volumes by 1.5% on average. Its competing phases and elements may have used any of our builds. Put on one zero, their energies agreed within 0.13 meV per atom in nine of ten, but about one magnetic run in fifty ended in another state."}, "notes": ["The values with spin–orbit coupling rest on a further run, with no atom moved. All the others leave it out. In our tests on six compounds, our DFT code and VASP differed by 0.01 eV per atom on average in the coupling's effect on the formation energy.", "The hull is built from a list of measured and predicted phases of these elements, in the same method. Most of those were relaxed by a learned potential and then loosely by DFT, which in a few left the potential's cell as it was.", "In our tests the cohesive energies of 22 transition metals missed by 0.4 eV per atom on average, and a compound carries its elements' errors in proportion.", "The states at the Fermi level are averaged over about 0.1 eV.", "A label such as La1 counts that element's sites, in the structure's order.", "The formation energy is relative to double hcp La, fcc Ir and fcc Pt.", "Our list of phases has no other structure of this formula, so none was compared."], "values": {"formation_energy_eV_per_atom": -0.732, "energy_above_hull_meV_per_atom": 77, "cohesive_energy_eV_per_atom": 5.69, "band_gap_eV": 0.0, "states_at_fermi_level_per_eV_per_atom": 0.78, "unenhanced_sommerfeld_coefficient_mJ_per_K2_per_mol_of_atoms": 1.83, "density_g_per_cm3": 8.46, "volume_Å3_per_atom": 31.19, "magnetic_order": "none", "formation_energy_with_spin_orbit_eV_per_atom": -0.704, "band_gap_with_spin_orbit_eV": 0.0, "states_at_fermi_level_with_spin_orbit_per_eV_per_atom": 0.79, "dimensions_of_bonding": 3, "is_polar": false, "nearest_neighbours_Å": {"La–Ir": 2.8, "La–Pt": 2.91}, "neighbours": {"La1": "2 Pt at 3.00 Å, 2 Ir at 3.14 Å and 8 La at 3.81 to 4.02 Å", "La2": "2 Ir at 2.94 and 3.51 Å, 2 Pt at 3.00 Å and 9 La at 3.92 to 4.06 Å", "La3": "3 Ir (1 at 2.80, 1 at 2.82 and 1 at 3.16 Å, the nearest two 149° apart) and 8 La at 3.71 to 4.06 Å", "La4": "3 Ir (2 at 2.84 and 1 at 2.96 Å), 1 Pt at 2.91 Å and 9 La at 3.71 to 4.06 Å", "Ir1": "6 La (4 at 2.80 and 2 at 3.14 Å) [octahedron, uneven bonds, angles 85 to 95°]", "Ir2": "6 La (4 at 2.84, 1 at 2.94 and 1 at 3.14 Å) [octahedron, uneven bonds, angles 79 to 111°]", "Ir3": "7 La at 2.82 to 3.51 Å", "Pt": "6 La (2 at 2.91 and 4 at 3.00 Å) and 1 Pt at 3.33 Å"}, "lowest_mixture_of_other_formulas": [{"formula": "La2Ir", "space_group": "Pnma", "share_of_atoms": 0.789, "formation_energy_eV_per_atom": -0.685, "structure_is_from": "Alexandria"}, {"formula": "LaPt", "space_group": "Cmcm", "share_of_atoms": 0.21, "formation_energy_eV_per_atom": -1.273, "structure_is_from": "the Materials Project"}], "energy_above_that_mixture_meV_per_atom": 77}, "structure": {"cell": {"a": 15.556, "b": 7.869, "c": 10.178, "beta": 107.98}, "sites": [["La", "4i", 0.0813, 0, 0.3231], ["La", "4i", 0.4725, 0, 0.6754], ["La", "8j", 0.1318, 0.2461, 0.0098], ["La", "8j", 0.1912, 0.2576, 0.6485], ["Ir", "2a", 0, 0, 0], ["Ir", "4i", 0.2763, 0, 0.5379], ["Ir", "4i", 0.2987, 0, 0.1249], ["Pt", "4h", 0, 0.2118, 0.5]], "relaxed_in": "r²SCAN", "before_relaxation": {"source": "a calculated one from the Alexandria database", "space_group": "C2/m", "cell": {"a": 15.547, "b": 7.93, "c": 10.156, "beta": 107.93}, "sites": [["La", "4i", 0.0807, 0, 0.3216], ["La", "4i", 0.4699, 0, 0.675], ["La", "8j", 0.1315, 0.2464, 0.009], ["La", "8j", 0.1911, 0.257, 0.6501], ["Ir", "2a", 0, 0, 0], ["Ir", "4i", 0.2746, 0, 0.534], ["Ir", "4i", 0.2945, 0, 0.1214], ["Pt", "4h", 0, 0.2145, 0.5]]}}, "notes_on_the_results": {"notes": ["DFT reaches this structure both by itself and after a learned potential has taken the relaxation's first steps. No distortion of lower symmetry was looked for, except any that an order of spins or orbitals brings, so the crystal may be unstable against one.", "No lower state came from starting with parallel or opposed spins."]}, "run_times": {"relaxation_and_ground_state": ["The learned potential PET-MAD, first guess at the structure, which DFT may not use (19 atoms): 19 s on 4 vCPUs (AMD EPYC).", "Our DFT code, r²SCAN single point, 2 runs (19 atoms, 18 k-points, spin-polarised): 1.7 min each on 4 vCPUs (Intel Xeon).", "Our DFT code, r²SCAN single point, 21 runs (19 atoms): from 20 s (72 k-points, light settings) to 8.3 min (72 k-points, spin-polarised, light settings) on 16 vCPUs (Intel Xeon), summing to 27 min.", "Our DFT code, r²SCAN relaxation, 3 runs (19 atoms): from 46 s (30 k-points, 6 steps) to 86 s (72 k-points, 6 steps) on 16 vCPUs (Intel Xeon), summing to 3.2 min.", "Our DFT code, r²SCAN single point with band energies (19 atoms, 96 k-points, bands at 141 k-points): 81 s on 16 vCPUs (Intel Xeon).", "Our DFT code, r²SCAN single point with density of states (19 atoms, 36 k-points, 288-point k-mesh for the density of states): 62 s on 16 vCPUs (Intel Xeon).", "Our DFT code, r²SCAN+SOC single point with density of states (19 atoms, 36 k-points, 288-point k-mesh for the density of states): 3.4 min on 16 vCPUs (Intel Xeon).", "Together these used 9.7 vCPU-hours."]}}